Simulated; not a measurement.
{"formula": "Sc2Mg2Ag", "space_group": "I4/mmm", "property": "surface energy and work function", "of": {"face": "(1 0 1)", "terminations": ["Ag, with Mg at 0.67 Å beneath it as cut", "Mg, with Sc at 0.71 Å beneath it as cut"]}, "method": {"name": "r²SCAN on a slab", "program": "dft", "known_error": "In our r²SCAN tests, work functions were 0.2 eV too low on average and up to 0.7 (37 faces of 16 crystals), and five elements' mean surface energies within 21% of measurement; compounds' are untested."}, "notes": ["The surface stress is rough: in our test on one face of a metal, it went from 0.8 to 1.9 N/m with the mesh and the thickness.", "The slab's two sides differ, so its energy and stress are their means, and any pair of numbers is in the order of the terminations.", "The slab is bare and stoichiometric. A learned potential (PET-OMat) chose its cut and starting positions, from which r²SCAN relaxed it, with its middle held. A reconstruction may have been missed, and no other thickness was tried."], "structure": {"cell": {"a": 3.417, "c": 18.806}, "sites": [["Sc", "4e", 0, 0, 0.4113], ["Mg", "4e", 0, 0, 0.2007], ["Ag", "2a", 0, 0, 0]], "relaxed_in": "r²SCAN", "starting_structure": "a calculated one from the Alexandria database", "slab": {"atoms": 25, "thickness_A": 16.8, "surface_cell": {"a": 3.42, "b": 9.71, "gamma": 100.1}}}, "values": {"mean_surface_energy_J_per_m2": 1.2, "work_function_eV": [3.75, 3.49], "mean_tensile_surface_stress_averaged_over_directions_N_per_m": 1.1, "outer_atoms_move_out_from_slab_middle_A": [{"Ag": -0.16}, {"Mg": -0.09}]}, "ground_state": {"method": "r²SCAN", "program": "dft", "energy_above_hull_meV_per_atom": 17, "magnetic_order": "none"}, "notes_on_the_results": {"notes": ["The cut breaks 12.2 Mg–Mg (3.04 to 3.42 Å), 12.2 Sc–Ag (2.94 Å), 12.2 Sc–Mg (3.21 Å), 6.1 Sc–Sc (3.42 Å) and 3.1 Ag–Ag (3.42 Å) bonds per nm², for the two new faces together.", "Another cut of this face gives 1.2 J/m².", "Another cut of this face gives 1.27 J/m², as the mean of its two sides."]}, "run_times": {"this_property": ["The learned potential PET-OMat, first guess at the structure, which DFT may not use (5 atoms): 10 s on 4 vCPUs (Intel Xeon).", "The learned potential PET-OMat, screening and relaxations of candidate slabs, 3 runs (at most 112 atoms): from 30 s (1 face) to 2.4 min (14 faces) on 16 vCPUs, summing to 3.5 min.", "r²SCAN relaxation in a fixed cell (10 atoms, 121 k-points, cell with vacuum, 3 steps): 15 s on 4 vCPUs (Intel Xeon 6975P-C).", "r²SCAN relaxation in a fixed cell, 5 runs (cell with vacuum): from 49 s (25 atoms, 44 k-points, 4 steps) to 2.9 min (25 atoms, 44 k-points, 5 steps) on 16 vCPUs, summing to 9.0 min.", "r²SCAN single point, 4 runs: from 27 s (10 atoms, 256 k-points, cell with vacuum) to 97 s (5 atoms, 1,760 k-points) on 4 vCPUs (Intel Xeon), summing to 4.4 min.", "r²SCAN single point, 7 runs: from 29 s (10 atoms, 1,056 k-points) to 2.2 min (25 atoms, 96 k-points, cell with vacuum) on 16 vCPUs, summing to 9.4 min.", "Together these used 6.2 vCPU-hours.", "These runs were for 6 cuts of its faces together."]}}